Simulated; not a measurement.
{"formula": "Hf2Ni3Si", "space_group": "P6_3/mmc", "property": "relaxed structure and formation energy", "method": {"name": "r²SCAN", "program": "dft", "known_error": "On alloys and other crystals with few anions or none in our tests, it missed measured formation enthalpies by 0.05 eV per atom and volumes by 1.5% on average. Its competing phases and elements may have used any of our builds. Put on one zero, their energies agreed within 0.13 meV per atom in nine of ten, but about one magnetic run in fifty ended in another state."}, "notes": ["A learned potential took the relaxation's first steps, and DFT finished it. No distortion of lower symmetry was looked for, except any that an order of spins or orbitals brings, so the crystal may be unstable against one.", "The values with spin–orbit coupling rest on a further run, with no atom moved. All the others leave it out.", "The hull is built from a list of measured and predicted phases of these elements, in the same method. Most of those were relaxed by a learned potential and then loosely by DFT, which in a few left the potential's cell as it was.", "In our tests the cohesive energies of 22 transition metals missed by 0.4 eV per atom on average, and a compound carries its elements' errors in proportion.", "The states at the Fermi level are averaged over about 0.1 eV.", "The formation energy is relative to hcp Hf, ferromagnetic fcc Ni and diamond Si.", "Our list of phases has no other structure of this formula, so none was compared.", "The relaxed crystal is itself among the listed phases, one from the Materials Project."], "values": {"formation_energy_eV_per_atom": -0.655, "energy_above_hull_meV_per_atom": 50, "cohesive_energy_eV_per_atom": 5.88, "band_gap_eV": 0.0, "states_at_fermi_level_per_eV_per_atom": 0.72, "unenhanced_sommerfeld_coefficient_mJ_per_K2_per_mol_of_atoms": 1.7, "density_g_per_cm3": 11.36, "volume_Å3_per_atom": 13.68, "magnetic_order": "none", "formation_energy_with_spin_orbit_eV_per_atom": -0.659, "band_gap_with_spin_orbit_eV": 0.0, "states_at_fermi_level_with_spin_orbit_per_eV_per_atom": 0.72, "dimensions_of_bonding": 3, "is_polar": false, "nearest_neighbours_Å": {"Ni–Si": 2.41, "Hf–Ni": 2.75}, "neighbours": {"Hf": "9 Ni (3 at 2.75 and 6 at 2.90 Å), 3 Si at 2.89 Å and 4 Hf (3 at 2.98 and 1 at 3.03 Å)", "Ni": "2 Si at 2.41 Å, 4 Ni (2 at 2.46 and 2 at 2.49 Å) and 6 Hf (2 at 2.75 and 4 at 2.90 Å) [icosahedron]", "Si": "6 Ni at 2.41 Å and 6 Hf at 2.89 Å [icosahedron]"}, "shortest_distances_of_other_pairs_Å": {"Si–Si": 3.87}, "lowest_mixture_of_other_formulas": [{"formula": "HfNiSi", "space_group": "Pnma", "share_of_atoms": 0.5, "formation_energy_eV_per_atom": -0.912, "structure_is_from": "the Materials Project"}, {"formula": "HfNi3", "space_group": "R-3m", "share_of_atoms": 0.333, "formation_energy_eV_per_atom": -0.498, "structure_is_from": "the Materials Project"}, {"formula": "HfNi", "space_group": "Cmcm", "share_of_atoms": 0.167, "formation_energy_eV_per_atom": -0.5, "structure_is_from": "the Materials Project"}], "energy_above_that_mixture_meV_per_atom": 50}, "structure": {"cell": {"a": 4.951, "c": 7.731}, "sites": [["Hf", "4f", "1/3", "2/3", 0.0539], ["Ni", "6h", 0.8325, 0.665, 0.25], ["Si", "2a", 0, 0, 0]], "relaxed_in": "r²SCAN", "before_relaxation": {"source": "a calculated one from the Materials Project", "space_group": "P6_3/mmc", "cell": {"a": 4.992, "c": 7.778}, "sites": [["Hf", "4f", "1/3", "2/3", 0.0545], ["Ni", "6h", 0.8328, 0.6656, 0.25], ["Si", "2a", 0, 0, 0]]}}, "notes_on_the_results": {"notes": ["No lower state came from starting with parallel or opposed spins."]}, "run_times": {"relaxation_and_ground_state": ["The learned potential PET-OMat, first guess at the structure, which DFT may not use (12 atoms): 6 s on 4 vCPUs (Intel Xeon).", "r²SCAN single point, 17 runs: from 5 s (12 atoms, 245 k-points, light settings) to 3.0 min (24 atoms, 120 k-points, spin-polarised, light settings) on 4 vCPUs, summing to 12 min.", "r²SCAN relaxation (12 atoms, 320 k-points, 4 steps): 22 s on 4 vCPUs (Intel Xeon 6975P-C).", "r²SCAN single point with band energies (12 atoms, 320 k-points, bands at 129 k-points): 54 s on 4 vCPUs (Intel Xeon Platinum 8259CL).", "r²SCAN single point with density of states (12 atoms, 144 k-points, 1,152-point k-mesh for the density of states): 29 s on 4 vCPUs (Intel Xeon).", "r²SCAN+SOC single point with density of states (12 atoms, 144 k-points, 1,152-point k-mesh for the density of states): 36 s on 16 vCPUs (AMD EPYC).", "Together these used 66 vCPU-minutes."]}}